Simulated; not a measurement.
{"material": "amorphous SiO₂/largely crystalline HfO₂ with an oxide layer of 50% Ag and 50% V", "family": "dipole layers between amorphous silica and largely crystalline hafnia", "design": {"dopant": "Ag", "codopant": "V", "share": 50}, "added_cations_1e14_per_cm2": {"Ag": 3.63, "V": 3.63}, "method": "Learned potentials made this structure. NEP89 quenched the two films, and PET-MAD relaxed them, and then, with every mass set to 25 u, melted the middle of the stack at 5000 K, held it at 3200 K for 4.5 ps, cooled it to 1400 K in 9 ps and then to 100 K, and relaxed it. r²SCAN at 500 eV (PAW, Γ point, dipole correction) then relaxed it for up to 12 steps, towards 0.12 eV/Å. Atoms tagged 0 stayed where the potentials put them, and those tagged 2 moved as one body. The undoped stacks' and crystalline oxides' values were calculated beforehand in the DFT code, with the same PAW files. A threshold shift is the vacuum step of a blank, which is the same stack with a layer of HfO₂, less this stack's.", "check_against_measurements": "This method missed its check: for six elements, differences between mean shifts were 0.32 V off, where 0.25 was allowed and predicting no change gives 0.44. That supports a large change's direction, and not its size. The other quantities are unchecked. No measured shift was compared for Ag. No measured shift was compared for V.", "limits": "There is no silicon channel, gate metal or fixed charge, and the layer was put at the interface by hand. The potentials have no explicit long-range electrostatics. PET-MAD's energies favour large dipoles more than r²SCAN's do, so it probably exaggerates differences between layers. The slab's free faces can set its gap. The melt's height is fixed by an assumed volume for each oxide, which the added thickness mostly repeats.", "note": "This is one small glass. Its step scatters from glass to glass by 0.6 to 1.2 V, depending on the layer, so only the mean of many is a prediction. A state's shares are as the DFT code divides it among the atoms, and another division would give other shares.", "zero_of_the_shifts": "The blank only adds HfO₂ to HfO₂, which should shift nothing, yet its vacuum step lies 0.26 ± 0.05 V from that of the stack with no layer, for an unknown cause. So the zero of these shifts is unsure by about that much, and those from the blank were mostly more negative than the measured ones.", "threshold_shift_of_all_cells_V": {"mean": -0.588, "standard_error": 0.077, "cells": 123, "mean_from_the_stack_with_no_layer": -0.32}, "r2SCAN": {"vacuum_step_hafnia_less_silica_eV": -1.506, "slab_gap_eV": 1.089, "highest_filled_state_shares": {"O": 0.32, "Si": 0.0, "Hf": 0.03, "V": 0.02, "Ag": 0.62}, "lowest_empty_state_shares": {"O": 0.25, "Si": 0.0, "Hf": 0.03, "V": 0.72, "Ag": 0.0}, "threshold_shift_V": -0.082, "largest_force_left_eV_per_angstrom": 0.246, "dopants": {"Ag": {"effective_coordination_number": 3.23, "oxygen_bond_angstrom": 2.272, "share_of_its_oxygens_on_Si": 0.0, "share_of_its_oxygens_on_Hf": 0.86}, "V": {"effective_coordination_number": 3.86, "oxygen_bond_angstrom": 1.735, "share_of_its_oxygens_on_Si": 0.0, "share_of_its_oxygens_on_Hf": 0.88}}, "Si_O_Si_bridges": 46, "oxygens_on_one_Si": 4, "O_O_bonds": 0}, "structure_from_the_learned_potentials": {"cell_angstrom": [10.5, 10.5, 29.0], "elements": "O Si O O Si O O O O O O O Si Si O O Si Si O O Si O O O O O O Si Si O Si Si O Si Si Si O Si O O O Si Si O O O O O Si Si O O Si Si O O O O O O Si O O O O Si O O O O Si O O O O Hf O O Hf O O O O O O O Hf O O O O O O Hf O O O O Hf O O O Hf Hf O O Hf Hf O O O O O O O O Hf O Hf O Hf Hf O Hf O Hf O Hf O Hf Hf O Hf O O Hf O Hf Hf O O Hf O Hf O V Ag O O O O O V Ag O V V O O Ag O O Ag O", "tags": "11101010001001110000010010011111101100010101111100010010000101001011001012222211221111222121212211221211112221111112122212222121211121212221121111111111111111111111", "positions_angstrom": [[3.099, 4.818, 10.413], [1.706, 7.732, 11.629], [10.302, 1.762, 10.734], [10.174, 3.996, 5.101], [4.797, 2.134, 10.864], [6.128, 1.006, 5.579], [5.86, 1.103, 10.222], [4.032, 7.667, 8.202], [0.287, 7.834, 7.417], [8.171, 8.088, 7.767], [4.886, 9.825, 13.01], [9.475, 1.37, 5.492], [5.433, 10.312, 6.473], [3.021, 3.704, 9.228], [9.71, 8.645, 9.759], [8.806, 10.383, 11.57], [9.619, 8.668, 8.167], [2.504, 10.096, 6.735], [2.319, 4.42, 5.48], [2.261, 8.677, 5.933], [0.765, 8.012, 5.872], [6.914, 6.915, 9.84], [1.303, 0.606, 6.362], [10.314, 9.224, 5.262], [6.451, 3.461, 13.664], [5.412, 8.695, 6.156], [7.575, 3.194, 5.403], [2.408, 4.814, 11.911], [4.544, 8.661, 11.964], [3.967, 2.459, 9.533], [7.048, 6.837, 11.451], [8.736, 1.368, 10.859], [10.0, 4.24, 9.783], [4.936, 7.294, 6.898], [6.937, 3.717, 12.146], [0.524, 3.158, 10.43], [6.409, 2.52, 7.705], [6.594, 1.3, 8.766], [6.242, 6.45, 7.345], [1.564, 3.008, 9.199], [8.523, 5.543, 8.325], [9.399, 8.873, 11.33], [10.264, 0.127, 6.146], [8.122, 1.299, 9.349], [0.585, 10.436, 16.636], [3.013, 8.258, 12.434], [7.344, 5.299, 11.936], [5.648, 7.452, 12.031], [9.132, 2.937, 5.81], [0.816, 5.0, 5.733], [6.099, 10.469, 7.956], [2.046, 7.889, 10.038], [6.217, 2.586, 6.08], [9.75, 4.507, 8.199], [1.539, 6.185, 12.048], [9.269, 3.171, 7.414], [0.504, 5.069, 7.331], [4.152, 6.164, 6.022], [0.719, 6.55, 5.169], [4.313, 9.113, 10.387], [3.755, 4.588, 6.252], [3.862, 1.659, 12.084], [2.544, 9.824, 8.327], [3.454, 4.271, 7.816], [7.809, 7.352, 15.863], [7.463, 6.754, 8.338], [5.641, 3.48, 11.206], [8.054, 2.574, 11.745], [3.888, 0.28, 6.332], [4.923, 3.544, 5.754], [3.248, 8.643, 9.237], [9.679, 10.195, 7.609], [6.637, 4.268, 19.816], [2.772, 2.493, 21.879], [0.047, 2.484, 22.074], [4.177, 7.734, 22.369], [2.805, 0.736, 23.83], [8.056, 0.736, 23.83], [8.003, 2.619, 19.803], [2.672, 9.571, 15.047], [0.04, 5.981, 22.078], [8.05, 4.235, 23.844], [4.014, 4.114, 20.221], [3.882, 5.619, 18.114], [1.54, 4.238, 19.575], [3.484, 4.597, 13.092], [9.424, 4.231, 22.369], [2.801, 4.233, 23.839], [0.366, 0.73, 23.889], [0.734, 9.254, 19.07], [2.764, 5.979, 21.882], [1.426, 0.86, 19.977], [8.014, 5.979, 21.884], [2.814, 5.823, 19.754], [8.023, 2.495, 21.883], [0.047, 9.479, 22.07], [1.361, 2.183, 17.833], [3.534, 7.777, 20.186], [1.514, 2.484, 23.461], [8.053, 7.732, 23.834], [9.118, 4.266, 20.208], [5.612, 7.739, 23.899], [4.778, 4.09, 14.577], [7.67, 2.709, 16.432], [9.159, 0.825, 20.191], [3.036, 4.097, 15.847], [4.177, 4.235, 22.369], [6.765, 2.487, 23.466], [5.293, 9.484, 22.077], [8.148, 1.195, 15.374], [6.558, 2.242, 18.256], [9.237, 7.801, 20.252], [6.755, 7.697, 19.826], [5.804, 3.636, 16.395], [1.821, 1.58, 14.594], [0.362, 7.732, 23.894], [10.444, 0.66, 18.53], [5.616, 0.735, 23.891], [9.428, 7.73, 22.366], [5.61, 4.235, 23.898], [7.628, 9.438, 19.759], [4.182, 0.737, 22.365], [2.801, 7.732, 23.836], [6.76, 5.984, 23.469], [5.298, 2.488, 22.076], [2.664, 2.267, 16.262], [5.29, 5.987, 22.083], [2.618, 9.536, 19.762], [2.771, 9.482, 21.881], [7.788, 5.994, 19.655], [5.232, 4.194, 18.314], [4.339, 1.84, 15.044], [1.513, 9.48, 23.461], [6.586, 0.816, 20.247], [8.023, 9.482, 21.882], [2.518, 2.544, 19.667], [0.359, 4.231, 23.895], [9.434, 0.731, 22.364], [6.763, 9.484, 23.463], [4.002, 0.641, 20.121], [1.257, 3.645, 11.795], [1.509, 5.979, 23.465], [4.022, 2.321, 18.178], [3.519, 0.615, 13.747], [1.105, 7.771, 16.781], [5.437, 0.929, 18.952], [10.449, 4.391, 17.92], [3.018, 9.736, 17.763], [9.056, 2.316, 17.992], [8.326, 4.553, 15.894], [0.359, 8.582, 12.026], [1.031, 6.795, 19.354], [1.863, 9.297, 16.507], [2.068, 5.928, 16.381], [5.886, 10.036, 18.239], [7.135, 5.891, 16.081], [10.258, 7.698, 18.794], [8.307, 7.797, 11.87], [6.677, 5.722, 17.815], [10.182, 1.355, 14.716], [8.913, 9.505, 18.244], [5.747, 5.833, 15.036], [8.109, 9.544, 15.899], [9.222, 6.453, 18.14]]}, "structure_after_r2SCAN": {"cell_angstrom": [10.5, 10.5, 29.0], "elements": "O Si O O Si O O O O O O O Si Si O O Si Si O O Si O O O O O O Si Si O Si Si O Si Si Si O Si O O O Si Si O O O O O Si Si O O Si Si O O O O O O Si O O O O Si O O O O Si O O O O Hf O O Hf O O O O O O O Hf O O O O O O Hf O O O O Hf O O O Hf Hf O O Hf Hf O O O O O O O O Hf O Hf O Hf Hf O Hf O Hf O Hf O Hf Hf O Hf O O Hf O Hf Hf O O Hf O Hf O V Ag O O O O O V Ag O V V O O Ag O O Ag O", "tags": "11101010001001110000010010011111101100010101111100010010000101001011001012222211221111222121212211221211112221111112122212222121211121212221121111111111111111111111", "positions_angstrom": [[2.924, 4.979, 10.325], [1.678, 7.766, 11.614], [10.347, 1.683, 10.701], [10.174, 3.996, 5.101], [4.812, 2.145, 10.938], [6.128, 1.006, 5.579], [5.891, 1.168, 10.247], [4.032, 7.667, 8.202], [0.287, 7.834, 7.417], [8.171, 8.088, 7.767], [4.873, 9.848, 12.943], [9.475, 1.37, 5.492], [5.433, 10.312, 6.473], [3.044, 3.778, 9.244], [9.715, 8.626, 9.76], [8.769, 10.359, 11.545], [9.619, 8.668, 8.167], [2.504, 10.096, 6.735], [2.319, 4.42, 5.48], [2.261, 8.677, 5.933], [0.765, 8.012, 5.872], [6.923, 6.918, 9.836], [1.303, 0.606, 6.362], [10.314, 9.224, 5.262], [6.883, 3.574, 13.864], [5.412, 8.695, 6.156], [7.575, 3.194, 5.403], [2.266, 4.914, 11.828], [4.542, 8.644, 11.936], [4.239, 2.796, 9.604], [7.068, 6.837, 11.437], [8.774, 1.325, 10.813], [10.073, 4.168, 9.745], [4.936, 7.294, 6.898], [7.118, 3.69, 12.263], [0.578, 3.078, 10.403], [6.409, 2.52, 7.705], [6.594, 1.3, 8.766], [6.242, 6.45, 7.345], [1.706, 2.867, 9.266], [8.523, 5.543, 8.325], [9.407, 8.865, 11.325], [10.264, 0.127, 6.146], [8.132, 1.279, 9.324], [0.43, 10.765, 16.214], [3.045, 8.139, 12.405], [7.349, 5.27, 11.877], [5.675, 7.462, 11.996], [9.132, 2.937, 5.81], [0.816, 5.0, 5.733], [6.099, 10.469, 7.956], [2.02, 7.914, 10.028], [6.217, 2.586, 6.08], [9.75, 4.507, 8.199], [1.343, 6.237, 12.012], [9.269, 3.171, 7.414], [0.504, 5.069, 7.331], [4.152, 6.164, 6.022], [0.719, 6.55, 5.169], [4.298, 9.119, 10.373], [3.755, 4.588, 6.252], [3.653, 1.554, 11.863], [2.544, 9.824, 8.327], [3.454, 4.271, 7.816], [7.825, 7.701, 15.324], [7.463, 6.754, 8.338], [5.591, 3.326, 11.785], [8.138, 2.567, 11.695], [3.888, 0.28, 6.332], [4.923, 3.544, 5.754], [3.236, 8.64, 9.229], [9.679, 10.195, 7.609], [6.586, 4.701, 19.278], [2.691, 2.984, 21.429], [-0.035, 2.976, 21.623], [4.095, 8.226, 21.919], [2.723, 1.227, 23.38], [7.974, 1.228, 23.38], [7.975, 3.084, 19.324], [2.472, 9.704, 14.676], [-0.041, 6.473, 21.628], [7.969, 4.727, 23.394], [3.926, 4.641, 19.778], [3.792, 6.184, 17.681], [1.481, 4.7, 19.002], [3.42, 4.775, 12.92], [9.342, 4.723, 21.919], [2.719, 4.725, 23.389], [0.284, 1.221, 23.438], [0.735, 9.701, 18.616], [2.682, 6.47, 21.432], [1.342, 1.331, 19.582], [7.932, 6.47, 21.433], [2.703, 6.32, 19.311], [7.941, 2.986, 21.433], [-0.035, 9.971, 21.62], [1.378, 2.534, 17.406], [3.46, 8.268, 19.74], [1.432, 2.975, 23.011], [7.971, 8.224, 23.384], [9.047, 4.743, 19.763], [5.53, 8.23, 23.449], [4.871, 4.321, 14.228], [7.629, 3.056, 15.897], [9.081, 1.278, 19.751], [3.2, 4.447, 15.534], [4.095, 4.727, 21.918], [6.683, 2.979, 23.016], [5.211, 9.975, 21.627], [8.29, 1.449, 15.092], [6.601, 2.521, 17.75], [9.147, 8.279, 19.815], [6.671, 8.147, 19.425], [5.777, 4.053, 16.087], [1.919, 1.836, 14.357], [0.28, 8.224, 23.444], [10.375, 1.11, 18.1], [5.535, 1.227, 23.441], [9.347, 8.222, 21.916], [5.528, 4.727, 23.447], [7.561, 9.874, 19.324], [4.1, 1.229, 21.915], [2.719, 8.224, 23.386], [6.679, 6.476, 23.019], [5.216, 2.98, 21.626], [2.777, 2.617, 15.964], [5.208, 6.478, 21.632], [2.588, 10.038, 19.316], [2.689, 9.974, 21.43], [7.723, 6.472, 19.2], [5.114, 4.741, 17.872], [4.449, 2.045, 14.785], [1.431, 9.971, 23.011], [6.515, 1.304, 19.887], [7.941, 9.974, 21.431], [2.448, 3.002, 19.243], [0.277, 4.722, 23.445], [9.352, 1.223, 21.913], [6.681, 9.976, 23.013], [3.94, 1.134, 19.695], [1.216, 3.655, 11.779], [1.427, 6.471, 23.015], [4.031, 2.796, 17.817], [3.537, 0.713, 13.633], [0.994, 8.091, 16.512], [5.445, 1.391, 18.553], [10.368, 4.869, 17.356], [2.937, 10.278, 17.287], [9.081, 2.76, 17.573], [8.386, 4.959, 15.698], [0.374, 8.674, 12.03], [0.893, 7.262, 19.045], [1.707, 9.642, 16.178], [2.038, 6.274, 15.915], [5.84, 10.437, 17.911], [7.155, 6.263, 15.681], [10.192, 8.166, 18.349], [8.348, 7.757, 11.87], [6.562, 6.295, 17.364], [10.276, 1.709, 14.348], [8.88, 9.916, 17.836], [5.827, 6.074, 14.538], [8.15, 9.816, 15.36], [9.142, 6.933, 17.703]]}, "run_times": ["melt and quench of 2 cells with the learned potential PET-MAD, 64 runs (164 atoms): 2,254 to 5,257 s each on 4 vCPUs (AMD EPYC, Intel Xeon).", "r²SCAN relaxation, 126 runs (164 atoms): 85 to 1,202 s each on 16 vCPUs (AMD EPYC, Intel Xeon).", "HSE06 single point, 4 runs (164 atoms): 884 to 1,703 s each on 16 vCPUs (Intel Xeon)."]}